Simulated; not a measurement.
{"formula": "RbMgInBi2", "space_group": "I-4m2", "property": "band gap", "method": {"name": "HSE06, without phonons or spin–orbit coupling, but for the values that name the coupling", "program": "dft", "known_error": "In our tests HSE06 closed several narrow gaps, of up to 0.3 eV, and an optical one of 0.75 eV. A zero can also be false where the real crystal has a lower symmetry."}, "notes": ["The change that spin–orbit coupling makes to the gap is from HSE06 made self-consistent with it.", "A gap that the coupling opens usually lies between inverted bands."], "caution": "The crystal's structure or ground state is in some doubt; see the notes after the results.", "structure": {"cell": {"a": 4.681, "c": 15.616}, "sites": [["Rb", "2a", 0, 0, 0], ["Mg", "2c", 0, 0.5, 0.25], ["In", "2d", 0, 0.5, 0.75], ["Bi", "4e", 0, 0, 0.3693]], "relaxed_in": "r²SCAN+rVV10", "starting_structure": "a calculated one from the Alexandria database"}, "values": {"band_gap_eV": 0.0, "band_gap_with_spin_orbit_eV": 0.06}, "ground_state": {"method": "r²SCAN+rVV10", "program": "dft", "energy_above_hull_meV_per_atom": 0, "band_gap_eV": 0.0, "band_gap_with_spin_orbit_eV": 0.0, "magnetic_order": "none"}, "notes_on_the_results": {"notes": ["The bands touch, cross or nearly do, so any gap is under 0.05 eV.", "The band edges aren't followed once the gap has closed, so how far the bands overlap or have crossed is unknown.", "The remaining notes are on the crystal's structure and ground state.", "The ground state's bands, in r²SCAN+rVV10, touch or overlap only slightly, and that functional can close a real gap.", "Spin–orbit coupling takes the ground state's density of states at the Fermi level from 0.01 to 0.03 per eV per atom."]}, "run_times": {"this_property": ["HSE06 single point with band energies (5 atoms, 147 k-points, bands at 5 k-points): 12 s on 16 vCPUs (AMD EPYC).", "HSE06+SOC single point with band energies, 6 runs (5 atoms, 147 k-points): from 4.2 min (bands at 3 k-points) to 8.3 min (bands at 15 k-points) on 16 vCPUs (Intel Xeon), summing to 36 min.", "Together these used 9.7 vCPU-hours."]}}